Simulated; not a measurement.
{"formula": "Y4Zr3O12", "space_group": "P1", "property": "elastic stiffness", "method": {"name": "r²SCAN, from the stresses under strains of about 1% with the atoms relaxed, at 0 K", "program": "dft", "known_error": "In our tests of r²SCAN on semiconductors and insulators without moments, the bulk modulus was typically 6% from the measured one (167 crystals), and the shear modulus 4%, mostly too high (57)."}, "notes": ["The constants are the independent ones, in Voigt's notation, with x along a and y in the plane of a and b.", "The first three moduli are a polycrystal's, as Hill's means of Reuss's and Voigt's bounds, and they give the sound speeds and the Debye temperature. The hydrostatic bulk modulus is a single crystal's, in the limit of zero pressure. The minimum conductivity is Cahill's estimate of what vibrations alone would carry in the same solid fully disordered, at high temperature, and isn't the crystal's.", "An elastically stable crystal can still have unstable vibrations.", "The remaining notes are on the crystal's structure and ground state.", "The gap in r²SCAN is typically 20 to 30% too narrow, by our tests."], "caution": "The crystal's structure or ground state is in some doubt; see the notes after the results.", "structure": {"cell": {"a": 6.373, "b": 6.394, "c": 6.392, "alpha": 98.85, "beta": 99.26, "gamma": 99.69}, "sites": [["Y", "1a", 0, 0, 0], ["Y", "1a", 0.0912, 0.2527, 0.5551], ["Y", "1a", 0.3928, 0.7812, 0.7246], ["Y", "1a", 0.5581, 0.0796, 0.2558], ["Zr", "1a", 0.3122, 0.5295, 0.1651], ["Zr", "1a", 0.7021, 0.3934, 0.8627], ["Zr", "1a", 0.8401, 0.7004, 0.4696], ["O", "1a", 0.0188, 0.3544, 0.954], ["O", "1a", 0.106, 0.9509, 0.679], ["O", "1a", 0.1141, 0.5733, 0.4223], ["O", "1a", 0.2724, 0.2283, 0.2738], ["O", "1a", 0.2769, 0.8077, 0.0493], ["O", "1a", 0.3815, 0.4461, 0.8044], ["O", "1a", 0.5209, 0.783, 0.4239], ["O", "1a", 0.6262, 0.0795, 0.9188], ["O", "1a", 0.6447, 0.4837, 0.1815], ["O", "1a", 0.7534, 0.3165, 0.5493], ["O", "1a", 0.7715, 0.7043, 0.7838], ["O", "1a", 0.8764, 0.9546, 0.2981]], "relaxed_in": "r²SCAN", "starting_structure": "a calculated one from the Materials Project"}, "values": {"bulk_modulus_GPa": 176, "shear_modulus_GPa": 79.3, "young_modulus_GPa": 207, "poisson_ratio": 0.3, "elastically_stable": true, "elastic_constants_GPa": {"C11": 296, "C12": 139, "C13": 133, "C22": 234, "C23": 123, "C33": 270, "C44": 90.0, "C55": 89.5, "C66": 93.1, "C14": -8.5, "C15": -0.5, "C16": 2.2, "C24": 12.3, "C25": -11.1, "C26": 4.2, "C34": -1.3, "C35": 12.2, "C36": -10.0, "C45": -1.3, "C46": 0.9, "C56": 3.8}, "density_g_per_cm3": 5.48, "hydrostatic_bulk_modulus_GPa": 174, "bulk_modulus_bounds_GPa": [174, 177], "shear_modulus_bounds_GPa": [77.1, 81.5], "universal_anisotropy_index": 0.3, "bulk_over_shear_modulus": 2.21, "young_moduli_along_x_y_z_GPa": [193, 146, 184], "linear_compressibilities_along_x_y_z_per_TPa": [1.36, 2.47, 1.9], "longitudinal_sound_speed_km_per_s": 7.17, "transverse_sound_speed_km_per_s": 3.81, "mean_sound_speed_km_per_s": 4.25, "debye_temperature_K": 537, "minimum_lattice_thermal_conductivity_W_per_m_K": 1.5}, "ground_state": {"method": "r²SCAN", "program": "dft", "energy_above_hull_meV_per_atom": 7, "magnetic_order": "none"}, "notes_on_the_results": {"notes": ["The remaining notes are on the crystal's structure and ground state.", "The crystal lies 7 meV per atom above another structure of this formula, one from the Materials Project in space group P-1."]}, "run_times": {"this_property": ["r²SCAN relaxation in a fixed cell for the elastic constants, 13 runs (19 atoms, 96 k-points): from 26 s (3 steps) to 40 s (5 steps) on 16 vCPUs (AMD EPYC), summing to 7.3 min."]}}